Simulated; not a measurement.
{"formula": "Sr2Ge3O8", "space_group": "C2/m", "property": "point defect", "of": {"defect": "Ge vacancy", "site": ["Ge", "4h", 0, 0.2639, 0.5]}, "method": {"name": "r²SCAN supercell at one k-point, searched from several starting structures in PBEsol, corrected for its size, and set against HSE06's band edges", "program": "VASP 6.6.1, with our DFT code for the band edges and the permittivity, and pydefect 0.10.1 for the correction", "known_error": "This sort of defect wasn't checked systematically, but donors' levels deeper than 0.1 eV were 0.4 eV from measured ones on average, and anion vacancies' 0.6 eV, and localised holes were up to 0.8 eV too deep; formation energies were 0.5 eV off for Schottky and Frenkel pairs, nearly all in halides, and a like calculation of neutral oxygen vacancies was 0.8 eV off."}, "notes": ["At a charge of −2 or above, the vacancy's holes can bond the anions around it in many ways. So further starting structures brought those anions together, or moved one towards the empty site. The most promising new structures, if any, were also relaxed in r²SCAN, and count where it finds them clearly lower. A still lower one isn't ruled out.", "The remaining notes are on the crystal's structure and ground state.", "The gap in r²SCAN is typically 20 to 30% too narrow, by our tests."], "caution": "Some of these results are doubtful; see the notes after them.", "structure": {"cell": {"a": 11.768, "b": 5.973, "c": 4.969, "beta": 109.83}, "sites": [["Sr", "4i", 0.2778, 0, 0.8312], ["Ge", "2a", 0, 0, 0], ["Ge", "4h", 0, 0.2639, 0.5], ["O", "4i", 0.0936, 0, 0.3969], ["O", "4i", 0.3983, 0, 0.5256], ["O", "8j", 0.0904, 0.218, 0.8828]], "relaxed_in": "r²SCAN", "starting_structure": "a calculated one from the Alexandria database"}, "values": {"host_band_gap_eV": 4.67, "stable_charges": null, "transition_levels": [{"charges": "+2/+1", "above_valence_band_eV": 0.59, "below_conduction_band_eV": 4.08}, {"charges": "+1/0", "above_valence_band_eV": 1.29, "below_conduction_band_eV": 3.38}, {"charges": "0/-1", "above_valence_band_eV": 1.81, "below_conduction_band_eV": 2.85}, {"charges": "-1/-2", "above_valence_band_eV": null, "below_conduction_band_eV": null}, {"charges": "-2/-3", "above_valence_band_eV": null, "below_conduction_band_eV": null}, {"charges": "-3/-4", "above_valence_band_eV": 3.18, "below_conduction_band_eV": 1.48, "kind": "hole localised at the defect"}], "formation_energy_with_fermi_level_at_valence_band_top_eV": {"+2": 3.6, "+1": 4.19, "0": 5.47, "-1": 7.29, "-2": null, "-3": 11.82, "-4": 15.0}, "formation_energy_with_fermi_level_in_mid_gap_eV": null, "growth_for_these_energies": {"favours_the_defect": "most", "chemical_potentials_from_elements_at_0_K_eV": {"Ge": -3.29}, "in_equilibrium_with": ["the phases into which the crystal would decompose, in its place", "O₂ gas at 1000 K and 1 bar", "solid SrGeO₃ from the Materials Project", "solid SrGe₄O₉ from the Materials Project"]}, "opposite_growth": {"chemical_potentials_from_elements_at_0_K_eV": {"Ge": 0.0}, "in_equilibrium_with": ["the phases into which the crystal would decompose, in its place", "elemental Ge"], "adds_to_formation_energy_eV": 3.29}, "unpaired_electrons": {"+2": 0, "+1": 1, "0": 2, "-1": 1, "-2": 0, "-3": 1, "-4": 0}}, "ground_state": {"method": "r²SCAN", "program": "our DFT code", "energy_above_hull_meV_per_atom": 51, "magnetic_order": "none"}, "notes_on_the_results": {"notes": ["Charges from +2 to −4 were calculated, in a supercell of 78 atoms whose images lie 9.9 Å apart. There, at one mean-value k-point, away from Γ, VASP relaxed 59 defect structures with PBEsol, and then, with r²SCAN, the best at each charge that the defect held. A relaxation stops, often at its first step in the second functional, once it is predicted to gain under 4 meV more in the first or 8 meV in the second, and that gain is counted. One that runs out of steps may have up to 50 meV left. The size correction (after Kumagai and Oba) uses a static permittivity of 8.1 to 15.4 by axis. Of two sites it is on the one that is lowest at a charge of −4, by 3.01 eV in PBEsol. Its other charges were started only there, and on another site its levels may differ.", "Aligned by the mean electrostatic potential, HSE06's valence-band top lies 0.86 eV below r²SCAN's, and its conduction-band bottom 0.32 eV above r²SCAN's, whose gap is 3.49 eV with the supercell's settings. Unless it is said below, a deep level stays put while those edges move, so its depth changes by that edge's shift.", "The charges' crossing (−1/−4) lies 2.57 eV above the valence-band top. At the level (−3/−4) the hole is localised on a single O (one with 1 Ge and 2 Sr neighbours). Its energy is taken from the orbital that it empties, in the distorted cell with that orbital filled, since r²SCAN would spread it out, and moves with the valence-band top from r²SCAN to HSE06.", "At a charge of −4, its 6 nearest O (at first 1.86 to 2.08 Å away) move about 0.35 Å outwards. At a charge of −1, with one unpaired electron and 90% of the atoms' spin on three O, one O atom nearby moves 2.0 Å, and then has 1 O at 1.40 Å. At a charge of 0, with two unpaired electrons and 92% of the atoms' spin on four O, one O atom nearby moves 1.8 Å, and then has 1 O at 1.33 Å. At a charge of +1, with one unpaired electron and 84% of the atoms' spin on three O, one O atom nearby moves 2.3 Å, into the empty site, and then has 2 O at 1.39 to 1.42 Å. At a charge of +2, one O atom nearby moves 1.4 Å, and then has 2 O at 1.44 to 1.48 Å, while 2 other O atoms move 0.8 to 1.1 Å, and 5 atoms have between them formed 3 O–O bonds of 1.44 to 1.56 Å. At a charge of −3 the defect has the localised hole. 80% of its orbital is on one O, with 7% on another O nearby. The first O's bond to Ge, of 1.79 Å, lengthens by 0.09 Å, and its 2 bonds to Sr, of 2.25 to 2.46 Å, lengthen by between 0.11 and 0.14 Å. Farther out, one O at 3.00 Å moves most, by 0.21 Å.", "These energies put the crystal 51 meV per atom above its competing phases of other formulas, so it is taken as level with them, which narrows the chemical potentials' range or fixes them.", "The following capture's numbers are only for information, and aren't settled, since the energy of one of its two charges isn't. At a charge of −2 the defect can capture a hole from the valence-band top, which frees 2.39 eV. The atoms then move, by 2.9 amu^½ Å in mass-weighted distance, and give 0.96 eV to phonons, so the emission peaks at 1.43 eV. Of that relaxation, 0.37 eV is the correction for the cell's size, mostly for the ions' polarisation beyond it. The motion and its forces are only those within the cell. By the forces that set off that motion, the phonons' mean energy is 52 meV, and so the Huang–Rhys factor is 19. That makes the band 0.53 eV wide at half its height in the cold, and 0.60 eV at 300 K. The two states' parabolas cross 0.53 eV up, which is the classical barrier to capture without light. Any error in HSE06's gap passes into these energies. This capture is at the level (−1/−2), 2.39 eV above the valence-band top and 2.28 eV below the conduction-band bottom. That isn't among the levels above, since the state at a charge of −2 misses being stable by 0.12 eV where it comes nearest. In that state, one O atom nearby moves 2.2 Å, and then has 1 O at 1.48 Å.", "The closed shell at a charge of −2 came out unstable beside a stable open one, from whose structure it wasn't started. So a lower form or spin of it may have been missed, and its energy and levels aren't settled. That charge may be the lowest in mid-gap, so the energy there isn't settled. By this method a hole also traps itself in the perfect crystal, by 0.87 eV, so no more than the rest of its depth binds it to the defect.", "These numbers aren't settled, and are only for information. The charges that came out stable are +2, +1, 0, −1, −3 and −4. With the Fermi level at the valence-band top, the formation energy came out at 9.67 eV at a charge of −2. Counted from the valence-band top, the runs put the level (−1/−3) at 2.27 eV. In mid-gap the formation energy came out at 4.82 eV.", "O₂ is taken as no richer than at 1000 K and 1 bar, and all else is at 0 K. With the Fermi level less than 0.92 eV below the conduction-band bottom its energy is below zero, so it would form until it had pushed the Fermi level back. No growth is in equilibrium with so unstable a crystal. Its own atoms' chemical potentials are on average 0.05 eV higher than those that are used, and one element's may be many times that, which would shift the formation energies, but not the levels.", "The size correction reaches 3.2 eV, so the energy at a charge of −4 is less sure. The level (+2/+1) lies inside r²SCAN's own valence band, and would leave the gap if it moved with that edge to HSE06's. By this method, the last hole at a charge of +2 is bound hardly more deeply, if at all, than one that traps itself in the perfect crystal, which gains 0.87 eV with its self-interaction avoided. So it may belong or pass to the host, and that charge may not be stable. Each charge's spin was chosen at a k-point that splits degenerate levels, and in PBEsol unless another came close there, so a higher one may be the true one. Only the nearest neighbours are listed, so longer bonds may be left out. HSE06 often makes so wide a gap too narrow, by a few tenths of an eV or, in the widest, by over 2 eV, so levels may lie further from one edge or both than is given, and one just inside the true gap may be missed. The edges' error also passes into the formation energies of charged states, and of those with a shallow or localised carrier."]}, "run_times": {"this_property": ["Our DFT code, r²SCAN single point (13 atoms, 60 k-points): 10 s on 4 vCPUs (Intel Xeon).", "Our DFT code, HSE06 single point with band energies (13 atoms, 32 k-points, bands at 2 k-points): 39 s on 16 vCPUs (Intel Xeon).", "Our DFT code, r²SCAN single point with band energies (13 atoms, 135 k-points, bands at 4 k-points): 15 s on 4 vCPUs (Intel Xeon).", "Our DFT code, r²SCAN DFPT Γ-point phonons, permittivity and Born charges with their ground state (13 atoms, 60 k-points, further k-points of its own for the field's response): 25 s on 16 vCPUs (AMD EPYC).", "pydefect, finite-size charge corrections, 57 runs: 2 to 5 s each on 4 vCPUs, summing to 2.3 min.", "Its runs, timed or not, include those on the perfect crystal, and any on an element, but not those behind its hull of competing phases."]}}